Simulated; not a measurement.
{"formula": "CuV2O6", "space_group": "P-1", "property": "surface energy and band edges", "of": {"face": "(1 0 1)", "termination": "O, with 2 O at 0.48 Å beneath it as cut"}, "method": {"name": "r²SCAN on a slab, with HSE06 for the band edges that are marked so", "program": "dft", "known_error": "Magnets with a gap are untested, and on ten faces of other crystals ionisation energies were on average 0.8 eV too low in r²SCAN and 0.4 eV off in HSE06, and up to 1.7 and 1.1 too low."}, "notes": ["The slab was started in the crystal's magnetic order, and no other was tried at the face.", "The moments are sizes, for each element's outermost atoms, however deep those lie. Each is within a sphere whose radius is about 0.4 of its atom's shortest bond, so a change in that bond at the face changes the value by that alone.", "The cut breaks 5.5 V–O (1.88 Å) bonds per nm², besides 5.5 Cu–O (2.62 Å) contacts, for the two new faces together.", "The slab's atoms weren't shaken in DFT, so any distortion that orders the orbitals at the face may have been missed. In our tests with a U on six faces whose ions have a choice of orbitals, shaking lowered two surface energies, by 12 and 23%.", "The slab is bare and stoichiometric. A learned potential (PET-OMat) chose its cut and starting positions, from which r²SCAN relaxed it, with its middle held. A reconstruction may have been missed.", "The remaining notes are on the crystal's structure and ground state.", "r²SCAN can choose the wrong magnetic order, or give one to a crystal that really has none."], "caution": "The crystal's structure or ground state is in some doubt; see the notes after the results.", "values": {"surface_energy_J_per_m2": 0.46, "ionisation_energy_eV": 7.47, "electron_affinity_eV": 6.12, "ionisation_energy_hse06_eV": 8.52, "electron_affinity_hse06_eV": 5.2, "gap_at_face_eV": 1.35, "tensile_surface_stress_averaged_over_directions_N_per_m": 1.0, "outer_atoms_move_out_from_slab_middle_A": {"O": 0.1}, "moment_within_spheres_of_topmost_atoms_μB": {"Cu": 0.65}, "their_moment_within_spheres_in_the_crystal_μB": {"Cu": 0.65}}, "structure": {"cell": {"a": 3.592, "b": 4.904, "c": 6.681, "alpha": 77.6, "beta": 86.51, "gamma": 73.87}, "sites": [["Cu", "1a", 0, 0, 0], ["V", "2i", 0.2122, 0.548, 0.681], ["O", "2i", 0.081, 0.8651, 0.752], ["O", "2i", 0.2856, 0.2825, 0.8877], ["O", "2i", 0.2733, 0.4688, 0.3986]], "relaxed_in": "r²SCAN", "starting_structure": "a calculated one from the Materials Project", "slab": {"atoms": 54, "thickness_A": 18.3, "surface_cell": {"a": 4.9, "b": 7.39, "gamma": 86.6}}}, "ground_state": {"method": "r²SCAN", "program": "dft", "energy_above_hull_meV_per_atom": 0, "magnetic_order": "ferromagnetic", "kind_of_order_is_decided_in_this_method": false}, "notes_on_the_results": {"notes": ["The remaining notes are on the crystal's structure and ground state.", "The magnetic order is undecided, since the lowest states are too close to rank with confidence.", "The gap depends on the order: in r²SCAN and on the same k-points, another state, with opposed spins and no net moment, has a gap that is 0.07 eV wider.", "Without a U, the gap in r²SCAN of a compound with moments on an open d shell can be several times too narrow."]}, "run_times": {"this_property": ["The learned potential PET-OMat, first guess at the structure, which DFT may not use (9 atoms): 13 s on 4 vCPUs (Intel Xeon).", "The learned potential PET-OMat, screening and relaxations of candidate slabs, 3 runs (at most 96 atoms): from 51 s (1 face) to 5.0 min (15 faces) on 16 vCPUs (Intel Xeon), summing to 7.0 min.", "r²SCAN relaxation in a fixed cell, 5 runs (spin-polarised, cell with vacuum): from 1.8 min (27 atoms, 15 k-points, 9 steps) to 12 min (54 atoms, 9 k-points, 16 steps) on 16 vCPUs (AMD EPYC), summing to 27 min.", "r²SCAN single point, 8 runs (spin-polarised): from 19 s (36 atoms, 6 k-points, cell with vacuum) to 3.5 min (54 atoms, 20 k-points, cell with vacuum) on 16 vCPUs, summing to 12 min.", "r²SCAN single point, 2 runs (9 atoms, spin-polarised): 35 s (108 k-points) and 46 s (120 k-points) on 4 vCPUs (Intel Xeon).", "r²SCAN single point with band energies, 2 runs (spin-polarised, cell with vacuum): 1.8 min (54 atoms, 15 k-points, bands at 29 k-points) and 2.0 min (45 atoms, 18 k-points, bands at 38 k-points) on 16 vCPUs (AMD EPYC).", "r²SCAN single point with band energies (9 atoms, 72 k-points, bands at 1 k-point, spin-polarised): 42 s on 4 vCPUs (Intel Xeon).", "HSE06 single point with band energies (9 atoms, 72 k-points, bands at 4 k-points, spin-polarised): 1.8 min on 16 vCPUs (Intel Xeon).", "HSE06 single point, 2 runs (spin-polarised, cell with vacuum): 6.3 min (27 atoms, 8 k-points) and 13 min (36 atoms, 6 k-points) on 16 vCPUs.", "Together these used 19 vCPU-hours.", "These runs were for 3 cuts of its faces together."]}}